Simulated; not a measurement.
{"property": "capture of carriers at a defect's level", "host": "rhombohedral LaAlO₃", "formula": "LaAlO3", "space_group": "R-3c", "defect": "Bi on a site of Al", "symbol": "Bi_Al", "level": "(+1/0)", "series": ["Capture at the levels of Bi_Al in rhombohedral LaAlO₃", "Capture at the (+1/0) level of Bi_Al in rhombohedral LaAlO₃, alone and with a neighbouring defect", "Capture at the (+1/0) level of defects on a site of Al in rhombohedral LaAlO₃", "Capture at the (+1/0) level of Bi on a cation's site, in several hosts"], "method": "Every value is calculated by DFT, and not measured, in our plane-wave PAW DFT code. Each is under its method's name: the screened hybrid HSE06; DD-r²SCAN, which is r²SCAN with a share of 1/ε∞ = 0.226 of unscreened exact exchange; the middle-range hybrid HISS; or plain r²SCAN, whose gap is too narrow. The cell has 160 sites, on r²SCAN's lattice, with one mean-value k-point and smooth cutoffs centred on 510 eV (HSE06 and HISS) and 540 eV (DD-r²SCAN and r²SCAN). Each charge's start came from a search of many sites, shapes and spins in r²SCAN and HSE06. HSE06 relaxed those starts. To find two states that a downhill path joins, one charge's structure is then given the other charge and relaxed. Each method relaxed both states at those spins, and followed each along the line through the minima, with closed shells kept unpolarised. Lower electronic states were searched for at both minima's structures, and not at the other points. The points take a looser SCF tolerance than the default, which moved a test's energy by under 0.2 meV. Where the carrier leaves its orbital on the defect, the difference of the two curves is extended as a straight line. Levels have Kumagai and Oba's correction (Phys. Rev. B 89, 195205), and count from that method's own band edges. The ions beyond the cell are added, as a second vibration that a point charge displaces, to the relaxation energies, Huang–Rhys factors, light, barriers and cross-sections. Cross-sections follow Alkauskas, Yan and Van de Walle (Phys. Rev. B 90, 075202), on each method's anharmonic curves. All take HSE06's electron–phonon coupling with the bands within 26 meV of the edge, uncorrected for the cell's charge, and a point charge's Sommerfeld factor at HSE06's harmonic mean mass. That analysis is by our own code. There is no spin–orbit coupling, dispersion term, vibrational entropy or narrowing of the gap by vibrations.", "lab_check": {"result": "This kind missed most of the marks that were set before it was compared with measurements. Only its levels passed. The figures are HSE06's, mostly for Si, Ge and GaN, and no gate oxide or silicon nitride was checked.", "levels": "Passed in HSE06 and DD-r²SCAN, and missed in the other two. 55 of 57 were found, and missed by 0.13 eV on average (10% of the gap), and by up to 0.67. DD-r²SCAN's missed by 0.13, HISS's by 0.18 and r²SCAN's by 0.28. Differences within a host missed by 0.14 eV, which is 90% of their mean size, though those over 0.2 eV had the right sign in 93% of pairs. The only three in oxides (Ga₂O₃ and ZnO) were all about 0.4 eV too shallow (34 to 71% of their depth). HSE06's gaps of GaN and AlN are 8% too narrow, and the other hybrids' 5 to 16% too wide. Oxides' gaps may be further off.", "relaxation_energies": "Missed. 20 were too large by 0.17 eV on average (53% of the measured mean), as an offset and not a factor, and the other hybrids' were larger still. In GaN about 0.07 eV of that comes from how the measured ones are defined. Changes within a host were good to 28%, and those over 0.1 eV had the right sign in 96% of pairs. Ten phonon energies were 37% too low, largely as they leave out the ions beyond the cell.", "light": "Missed. All 16 energies were too low, by 0.45 eV on average (17%; DD-r²SCAN's missed by 12% and HISS's by 11%) and by up to 1.3 in ZnO, though changes over 0.2 eV within a host all had the right sign. Ten widths in GaN were within 11% on average, but their order was unreliable.", "cross_sections": "Missed badly. 30 of 44 got a value. The 16 that release under three times their relaxation energy were off by a median factor of 10, and by up to 10⁵. The other 14 were off by a median factor of about 6,000, and by up to 10¹⁰ or more, nearly all too low, as were all 7 at attractive centres.", "barriers": "Missed. The cross-sections' own had a value for only 11, which missed by 0.02 eV on average, or as much as their size. Of the 16 classical barriers on the curves, 8 were under 0.1 eV, and the rest were 0.12 to 2.3 eV. So a high barrier or a small cross-section here doesn't show that the real capture is slow."}, "known_error": "A random sample, of 69 levels of 25 defects, was repeated in HSE06 in a cell about twice as large, at one k-point. In gaps over 2 eV the levels moved by 0.3% of the gap on average, the relaxation energies by 1.5% of their mean and the barriers by 5% of theirs. In narrower gaps those were 1.3%, 7% and 27%, the last mostly in a few cases. Cross-sections typically moved under twofold, but at worst by over 10⁵ (in Ge). By the later, fuller set of those repeats, about one in nine distances between the minima, and one in seven Huang–Rhys factors, moved by 10% or more. Searching 26 crossings in all coordinates changed their barriers by about 20% of their mean, and lowered 5 by over 0.1 eV. In a small cell, VASP's HSE06 repeated 172 sums of the two relaxation energies to 0.3% of their mean in the wider gaps, and to 0.5% in the narrower. In one more it ended in another electronic state, and was 55% higher. A barrier that rests on an extended curve is rough. Searching 47 defects again, with three times the random moves, found a state that was over 0.1 eV lower at 5 of their 154 stable charges (3%), all in oxides.", "definitions": "Q is the mass-weighted distance along the straight line from the higher charge's minimum (x = 0) to the lower's (x = 1). A charge's relaxation energy is its energy at the other's structure above its own minimum. Its phonon energy is from the cell's curvature along Q about that minimum, and its Huang–Rhys factor counts the phonons in its relaxation. A barrier on the curves is the least classical energy at which the two states meet, with the carrier at its band's edge. Tunnelling or a crossing off the line can make a real activation energy far lower, and a repulsive centre's field adds to it. Marcus's is (released − λ)²/4λ, for the mean relaxation energy λ, where the two are within twofold. A capture is inverted if it releases more than the final charge's relaxation energy. Light's energies are vertical ones, between the level and that band's edge. They're given where they lie in the gap and both charges keep the carrier on the defect, and don't show that it glows. A width is at half height, for a Gaussian. It takes one vibration along the line for all those in the cell, and so is narrower than they would give wherever soft and stiff ones both take part. A cross-section is for direct capture by many phonons alone, into one final structure, and is the coefficient over √(3kT/m), with the density-of-states mass. It leaves out capture through excited or hydrogen-like states, other vibrations, Auger capture and light, so a real one can be far larger. The carrier is taken to be in its band, though many oxides trap holes by themselves. A host's atom between the sites, with an empty site beside it, has sometimes just swung aside by about 1 Å, with its bonds whole. A small v is a vacancy.", "notes_with_values_in_HSE06_unless_they_name_another_method": ["Some of these results are doubtful; see the notes after them."], "band_gap_eV": {"HSE06": 5.47, "DD-r²SCAN": 6.24, "HISS": 6.16, "r²SCAN": 4.39}, "level_above_valence_band_eV": {"HSE06": 2.82, "DD-r²SCAN": 3.37, "HISS": 3.43, "r²SCAN": 2.16}, "distance_between_the_minima_u½Å": {"HSE06": 4.31, "DD-r²SCAN": 4.25, "HISS": 4.34, "r²SCAN": 4.4}, "longest_move_of_an_atom_Å": {"HSE06": 0.35, "DD-r²SCAN": 0.35, "HISS": 0.36, "r²SCAN": 0.35}, "part_of_each_relaxation_energy_from_ions_beyond_the_cell_eV": 0.33, "states": [{"charge": 1, "net_spin_μB": 1, "structure_in_HSE06": "One Bi lies on a 6-fold site of Al, with 6 O at 2.11 Å.", "relaxation_energy_eV": {"HSE06": 1.22, "DD-r²SCAN": 1.29, "HISS": 1.37, "r²SCAN": 1.13}, "phonon_energy_meV": {"HSE06": 20, "DD-r²SCAN": 21, "HISS": 22, "r²SCAN": 19}, "Huang_Rhys_factor": {"HSE06": 48.0, "DD-r²SCAN": 49.0, "HISS": 52.0, "r²SCAN": 46.0}}, {"charge": 0, "net_spin_μB": 0, "structure_in_HSE06": "One Bi lies on a 6-fold site of Al, with 6 O at 2.18 to 2.20 Å.", "relaxation_energy_eV": {"HSE06": 1.2, "DD-r²SCAN": 1.26, "HISS": 1.33, "r²SCAN": 1.12}, "phonon_energy_meV": {"HSE06": 25, "DD-r²SCAN": 27, "HISS": 27, "r²SCAN": 25}, "Huang_Rhys_factor": {"HSE06": 38.0, "DD-r²SCAN": 39.0, "HISS": 41.0, "r²SCAN": 37.0}}], "electron_capture": {"reaction": "Bi_Al(+1) + e⁻ → Bi_Al(0)", "centre": "attractive", "energy_released_eV": {"HSE06": 2.64, "DD-r²SCAN": 2.87, "HISS": 2.73, "r²SCAN": 2.23}, "Marcus's_barrier_eV": {"HSE06": 0.43, "DD-r²SCAN": 0.5, "HISS": 0.35, "r²SCAN": 0.27}, "emitted_light_eV": {"HSE06": 1.45, "DD-r²SCAN": 1.62, "HISS": 1.4, "r²SCAN": 1.11}, "its_width_at_0_K_eV": {"HSE06": 0.44, "DD-r²SCAN": 0.45, "HISS": 0.45, "r²SCAN": 0.43}, "absorbed_light_that_frees_the_carrier_eV": {"HSE06": 3.86, "DD-r²SCAN": 4.16, "HISS": 4.11, "r²SCAN": 3.36}, "doubts_on_the_cross_section": "The coupling along the line is very weak, as it is where symmetry forbids it, so other vibrations, or a band just past the edge, may carry the capture. An attractive centre often captures much faster through its hydrogen-like states.", "direct_multiphonon_cross_section_at_300_K_cm²": {"HSE06": 8.9e-24, "DD-r²SCAN": "under 1e-24", "HISS": 3.1e-23, "r²SCAN": 1.9e-21}, "in_HSE06": {"coupling_eV_per_u½Å": 0.0006, "coupling_taken_at": "Bi_Al(0)", "Sommerfeld_factor_at_300_K": 4.6, "coefficient_at_300_K_cm³_per_s": 1.4e-16, "cross_section_cm²": {"150 K": 3.2e-24, "450 K": 3.7e-23}, "its_activation_energy_near_300_K_eV": 0.07}}, "hole_capture": {"reaction": "Bi_Al(0) + h⁺ → Bi_Al(+1)", "centre": "neutral", "energy_released_eV": {"HSE06": 2.82, "DD-r²SCAN": 3.37, "HISS": 3.43, "r²SCAN": 2.16}, "Marcus's_barrier_eV": {"HSE06": 0.54, "DD-r²SCAN": 0.87, "HISS": 0.8, "r²SCAN": 0.24}, "emitted_light_eV": {"HSE06": 1.61, "DD-r²SCAN": 2.09, "HISS": 2.05, "r²SCAN": 1.03}, "its_width_at_0_K_eV": {"HSE06": 0.48, "DD-r²SCAN": 0.5, "HISS": 0.51, "r²SCAN": 0.46}, "absorbed_light_that_frees_the_carrier_eV": {"HSE06": 4.02, "DD-r²SCAN": 4.63, "HISS": 4.76, "r²SCAN": 3.28}, "doubts_on_the_cross_section": "With the coupling at Bi_Al(0) instead, HSE06 gives 4.5e-24 cm².", "direct_multiphonon_cross_section_at_300_K_cm²": {"HSE06": 4.4e-22, "DD-r²SCAN": "under 1e-24", "HISS": "under 1e-24", "r²SCAN": 1.6e-18}, "in_HSE06": {"coupling_eV_per_u½Å": 0.0068, "coupling_taken_at": "Bi_Al(+1)", "Sommerfeld_factor_at_300_K": 1.0, "coefficient_at_300_K_cm³_per_s": 3.1e-15, "cross_section_cm²": {"150 K": 5.2e-23, "450 K": 3.9e-21}, "its_activation_energy_near_300_K_eV": 0.12}}, "agreement_between_methods": {"the_level_lies": {"in the gap's upper half": "HSE06, DD-r²SCAN and HISS", "in the gap's lower half": "r²SCAN"}, "the_lower_barrier_on_the_curves_is": {"the hole's": "HSE06 and r²SCAN", "the electron's": "DD-r²SCAN and HISS"}, "the_electron's_capture_is": {"inverted": "HSE06, DD-r²SCAN, HISS and r²SCAN"}, "the_hole's_capture_is": {"inverted": "HSE06, DD-r²SCAN, HISS and r²SCAN"}, "range_of_λ_among_the_hybrids_as_percent_of_its_mean": 11}, "atoms_in_HSE06": {"orbital_that_takes_the_carrier": "By Löwdin's projections at x = 0.5 and one k-point, which can make like atoms differ, it has 31% on Bi1 (mostly s), 11% on O2 (mostly p), 11% on O6 (mostly p), 11% on O3 (mostly p), 7% on O4 (mostly p) and 7% on O1 (mostly p), and 2% on the half of the atoms that is furthest from the defect.", "bonds_and_near_distances_that_change_most_Å_from_+1_to_0": ["La1–O3 2.790 → 3.171", "La1–O2 2.799 → 3.174", "O6–La1 2.799 → 3.174", "La4–O3 2.801 → 2.477", "La2–O6 2.793 → 2.476", "La3–O2 2.791 → 2.475"], "columns": "atom | place at x = 0, in Å from the defect's middle | move to x = 1, in Å | moments at x = 0 and 1, in μB | Bader charges likewise", "nearest_atoms": ["Bi1 | 0.00 0.00 0.00 | 0.00 0.00 0.16 | 0.25 0.00 | 2.31 1.95", "O3 | 1.28 -1.17 1.20 | 0.20 -0.22 -0.19 | 0.11 0.00 | -1.45 -1.49", "O4 | -1.28 1.17 -1.20 | 0.03 -0.06 -0.05 | 0.11 0.00 | -1.45 -1.48", "La1 | 0.00 0.00 3.38 | 0.00 0.00 0.06 | 0.00 0.00 | 2.19 2.15", "La2 | -2.82 -1.59 -1.11 | 0.04 0.01 0.01 | 0.00 0.00 | 2.19 2.19", "La3 | 0.03 3.24 -1.11 | -0.01 -0.04 0.01 | 0.00 0.00 | 2.19 2.19", "La4 | 2.79 -1.65 -1.11 | -0.03 0.03 0.01 | 0.00 0.00 | 2.19 2.19"]}, "curves_in_HSE06": {"columns": "x | Q in u½Å | the cell's energy in eV above its own minimum, of Bi_Al(+1) | of Bi_Al(0). Brackets mark a point that the curve leaves out, as one charge's electrons are changing their state there or before it, and a dash one that wasn't obtained.", "points": ["-1.30 | -5.62 | 2.658 | 4.122", "-1.03 | -4.45 | 1.456 | 2.952", "-0.75 | -3.21 | 0.657 | 2.115", "-0.41 | -1.76 | 0.171 | 1.457", "0.00 | 0.00 | 0.000 | 0.869", "0.25 | 1.08 | 0.053 | 0.557", "0.50 | 2.15 | 0.210 | 0.283", "0.75 | 3.23 | 0.480 | 0.081", "1.00 | 4.31 | 0.888 | 0.000", "1.34 | 5.78 | 1.730 | 0.192", "1.59 | 6.85 | 2.593 | 0.627", "1.85 | 7.99 | (3.769) | 1.423", "2.12 | 9.13 | (5.240) | 2.621"]}, "host_crystal": {"primitive_cell_Å": ["-2.6844 1.5498 4.3704", "-2.6844 -1.5498 -4.3704", "0.0000 -3.0997 4.3704"], "supercell_matrix": [[-1, 1, -1], [-1, 1, 3], [3, 1, -1]], "nearest_image_Å": 13.1, "means_over_directions_in_r²SCAN": {"optical_permittivity": 4.42, "static_permittivity": 27.1, "mean_longitudinal_optical_phonon_meV": 78}, "masses_of_one_band_and_valley_in_HSE06": {"electron": {"density_of_states": 0.57, "harmonic_mean": 0.56}, "hole": {"density_of_states": 2.6, "harmonic_mean": 1.6}}}, "notes_on_the_results": {"notes_with_values_in_HSE06_unless_they_name_another_method": ["Bi_Al(+1) is never the lowest charge (a negative U), by at least 0.11 eV: +2 and 0 are equal at 2.93 eV from the valence band's edge."]}, "run_times": ["HSE06 relaxation and search for lower electronic states in our DFT code, 3 runs (160 atoms): 22 to 31 s each on one H100.", "HSE06 in our DFT code: both charges' relaxations, the points of both curves, and the searches for lower electronic states (160 atoms): 242 s on one H100.", "HSE06 relaxation of the perfect supercell, and band edges in the primitive cell, in our DFT code (160 atoms): 13 s on one H100.", "HSE06 electron–phonon couplings with the band edges in our DFT code (160 atoms): 135 s on one H100.", "DD-r²SCAN in our DFT code: both charges' relaxations, the points of both curves, and the searches for lower electronic states (160 atoms): 203 s on one H100.", "DD-r²SCAN relaxation of the perfect supercell, and band edges in the primitive cell, in our DFT code (160 atoms): 14 s on one H100.", "HISS in our DFT code: both charges' relaxations, the points of both curves, and the searches for lower electronic states (160 atoms): 263 s on one H100.", "HISS relaxation of the perfect supercell, and band edges in the primitive cell, in our DFT code (160 atoms): 25 s on one H100.", "r²SCAN in our DFT code: both charges' relaxations, the points of both curves, and the searches for lower electronic states (160 atoms): 959 s on 32 vCPUs (AMD EPYC 9755).", "r²SCAN relaxation of the perfect supercell, and band edges in the primitive cell, in our DFT code (160 atoms): 40 s on 32 vCPUs (Intel Xeon)."]}